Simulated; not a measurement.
{"formula": "Rb4PdAs2S8", "space_group": "P-1", "property": "relaxed structure and formation energy", "method": {"name": "r²SCAN+rVV10", "program": "dft"}, "notes": ["A learned potential took the relaxation's first steps, and DFT finished it. No distortion of lower symmetry was looked for, except any that an order of spins or orbitals brings, so the crystal may be unstable against one.", "The hull is built from a list of measured and predicted phases of these elements, in the same method. Most of those were relaxed by a learned potential and then loosely by DFT, which in a few left the potential's cell as it was.", "In our tests the cohesive energies of 22 transition metals missed by 0.4 eV per atom on average, and a compound carries its elements' errors in proportion.", "A label such as Rb1 counts that element's sites, in the structure's order.", "Our list of phases has no other structure of this formula, so none was compared.", "The gap in r²SCAN+rVV10 is typically 20 to 30% too narrow, by our tests."], "structure": {"cell": {"a": 6.644, "b": 7.07, "c": 9.283, "alpha": 88, "beta": 78.1, "gamma": 83.79}, "sites": [["Rb", "2i", 0.2665, 0.7804, 0.5077], ["Rb", "2i", 0.3047, 0.3216, 0.1287], ["Pd", "1a", 0, 0, 0], ["As", "2i", 0.1619, 0.2752, 0.7329], ["S", "2i", 0.1507, 0.8112, 0.1712], ["S", "2i", 0.2305, 0.2671, 0.4972], ["S", "2i", 0.2147, 0.5386, 0.8155], ["S", "2i", 0.3171, 0.0305, 0.8377]], "relaxed_in": "r²SCAN+rVV10", "before_relaxation": {"source": "a guess, made by putting other elements into another crystal's structure, and relaxing or resizing it with learned potentials", "space_group": "P-1", "cell": {"a": 6.765, "b": 7.213, "c": 9.474, "alpha": 86.87, "beta": 80.64, "gamma": 84.24}, "sites": [["Rb", "2i", 0.2669, 0.7704, 0.5086], ["Rb", "2i", 0.2785, 0.3232, 0.1358], ["Pd", "1a", 0, 0, 0], ["As", "2i", 0.1696, 0.2601, 0.7347], ["S", "2i", 0.14, 0.8069, 0.1741], ["S", "2i", 0.2299, 0.251, 0.5056], ["S", "2i", 0.2385, 0.5161, 0.8095], ["S", "2i", 0.3091, 0.0158, 0.846]]}}, "values": {"formation_energy_eV_per_atom": -0.855, "energy_above_hull_meV_per_atom": 0, "cohesive_energy_eV_per_atom": 3.42, "band_gap_eV": 1.91, "gap_is_direct": false, "least_direct_gap_eV": 1.92, "density_g_per_cm3": 3.35, "volume_Å3_per_atom": 28.28, "magnetic_order": "none", "dimensions_of_bonding": 3, "is_polar": false, "nearest_neighbours_Å": {"As–S": 2.13, "Pd–S": 2.35, "Rb–S": 3.25}, "neighbours": {"Rb1": "8 S at 3.25 to 4.07 Å [2 more S at 4.51 to 4.53 Å]", "Rb2": "9 S at 3.37 to 4.13 Å and 1 Pd at 3.59 Å [1 more S at 4.70 Å]", "Pd": "4 S at 2.35 Å [PdS₄ square, angles 86 to 94°]", "As": "4 S at 2.13 to 2.23 Å [AsS₄ tetrahedron, angles 92 to 114°]", "S1 and S4": "1 As at 2.22 to 2.23 Å, 1 Pd at 2.35 Å (As–S–Pd 88°) and 4 Rb at 3.36 to 4.13 Å", "S2": "1 As at 2.14 Å and 5 Rb at 3.31 to 3.67 Å", "S3": "1 As at 2.13 Å and 4 Rb at 3.25 to 3.58 Å"}, "shortest_distances_of_other_pairs_Å": {"Rb–As": 3.98}, "lowest_mixture_of_other_formulas": [{"formula": "Rb3AsS4", "space_group": "Pnma", "share_of_atoms": 0.61, "formation_energy_eV_per_atom": -1.069, "structure_is_from": "Alexandria"}, {"formula": "RbAsS3", "space_group": "P2_1", "share_of_atoms": 0.191, "formation_energy_eV_per_atom": -0.645, "structure_is_by_analogy": true}, {"formula": "PdS2", "space_group": "Pbca", "share_of_atoms": 0.143, "formation_energy_eV_per_atom": -0.343, "structure_is_from": "the Materials Project"}, {"formula": "PdAsS", "space_group": "P2_13", "share_of_atoms": 0.057, "formation_energy_eV_per_atom": -0.428, "structure_is_from": "the Materials Project"}], "energy_above_that_mixture_meV_per_atom": -7}, "notes_on_the_results": {"notes": ["Through its 4 S, Pd shares edges with 2 As. Through its 4 S, As shares an edge with 1 Pd. That count leaves out Rb.", "The formation energy is relative to bcc Rb, fcc Pd (ferromagnetic in r²SCAN+rVV10, unlike the real metal; the moments lower that metal by about 10 meV per Pd atom), grey As and orthorhombic S₈.", "No moments survive from a start with parallel spins.", "The band gap is indirect, from Γ to the zone-boundary point k = (0.5, 0, 0). The least direct gap lies at the zone-boundary point k = (0.5, 0, 0). Here k is in the reciprocal axes of the conventional cell."], "on_the_method": {"known_error": "On compounds with a large volume per atom in our tests, it missed measured formation enthalpies by 0.06 eV per atom and volumes by 1.7% on average. Its competing phases and elements may have used any of our builds. Put on one zero, their energies agreed within 0.13 meV per atom in nine of ten, but about one magnetic run in fifty ended in another state."}}, "run_times": {"relaxation_and_ground_state": ["The learned potential PET-MAD, first guess at the structure, which DFT may not use (15 atoms): 19 s on 4 vCPUs (AMD EPYC).", "r²SCAN+rVV10 single point, 2 runs (15 atoms): 8 s (24 k-points, spin-polarised) and 14 s (96 k-points) on 16 vCPUs (Intel Xeon).", "r²SCAN+rVV10 relaxation (15 atoms, 24 k-points, 6 steps): 11 s on 16 vCPUs (Intel Xeon).", "r²SCAN+rVV10 single point with band energies, 3 runs (15 atoms, 24 k-points): from 9 s (bands at 15 k-points) to 26 s (bands at 33 k-points) on 16 vCPUs (Intel Xeon), summing to 56 s.", "Together these used 25 vCPU-minutes."]}}